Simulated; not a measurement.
{"formula": "Na2FeO4", "space_group": "Cmcm", "property": "magnetic ground state among collinear orders", "method": {"name": "r²SCAN+U (U = 2.5 eV on Fe)", "program": "dft", "known_error": "On oxides and halides with a U in our tests, it told rightly whether a magnet has a net moment or is an antiferromagnet in 158 of 184, missed measured ordered moments by 0.3 μB on average, and gave an order to 10 of 11 that really have none. Its competing phases and elements may have used one too. Put on one zero, their energies agreed within 0.13 meV per atom in nine of ten, but about one magnetic run in fifty ended in another state."}, "notes": ["The moments are spins alone, and a site's is that within a sphere whose radius is about 0.4 of its atom's shortest bond.", "A label such as O1 counts that element's sites, in the structure's order.", "In our tests on oxides, the gap in r²SCAN with a U missed measured ones by 0.5 eV on average, and was about as often too wide as too narrow."], "caution": "Some of these results are doubtful; see the notes after them.", "values": {"magnetic_order": "antiferromagnetic", "kind_of_order_is_decided_in_this_method": true, "net_moment_μB_per_formula_unit": 0.0, "site_moments_μB": {"Fe": [1.4, -1.4], "O1": [0.09, -0.09], "O2": [0.06, -0.06]}, "list_of_orders": [{"order": "the ground state's order (spins opposed in all of the Fe–Fe pairs at 4.45 Å, all at 4.95 Å and none at 5.40 Å)", "energy_meV_per_magnetic_atom": -3.1}, {"order": "spins opposed in all of the Fe–Fe pairs at 4.45 Å, half at 4.95 Å and half at 5.40 Å", "energy_meV_per_magnetic_atom": -2.2}, {"order": "spins opposed in half of the Fe–Fe pairs at 4.45 Å, half at 4.95 Å and none at 5.40 Å", "energy_meV_per_magnetic_atom": -1.5}, {"order": "spins opposed in half of the Fe–Fe pairs at 4.45 Å, half at 4.95 Å and half at 5.40 Å", "energy_meV_per_magnetic_atom": -0.9}, {"order": "parallel spins", "energy_meV_per_magnetic_atom": 0}]}, "structure": {"cell": {"a": 5.76, "b": 9.134, "c": 7.121}, "sites": [["Na", "4a", 0, 0, 0], ["Na", "4c", 0, 0.315, 0.25], ["Fe", "4c", 0, 0.6465, 0.25], ["O", "8f", 0, 0.2498, 0.564], ["O", "8g", 0.2325, 0.5408, 0.25]], "relaxed_in": "r²SCAN+U (U = 2.5 eV on Fe)", "starting_structure": "a calculated one from the Materials Project"}, "ground_state": {"method": "r²SCAN+U", "program": "dft", "energy_above_hull_meV_per_atom": 127}, "notes_on_the_results": {"notes": ["By their coarse meshes of k-points, the list's energies can be several meV off.", "Spins are opposed in all of the Fe–Fe pairs at 4.45 Å and in all at 4.95 Å. The spins form alternating (001) layers, 3.6 Å apart.", "This is the lowest state found from 15 collinear starts. The list's distances and energies, per Fe, are from rougher runs with fewer k-points, on the structure relaxed from parallel spins. With the full k-points, and relaxed only where that promised a gain, this state lies 3.0 meV per Fe below parallel spins. Relaxing this order promised next to no gain, so its structure is the one to which the parallel start relaxed. The list leaves out further states, from 0.0 up.", "The electrons with a U may settle in several states, and this is the lowest that a search found in this cell."]}}